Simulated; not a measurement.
{"formula": "Y4Sb3Te", "space_group": "Pm-3m", "property": "plasma frequency and Fermi velocity", "method": {"name": "r²SCAN+rVV10", "program": "The DFT code and BoltzTraP2 26.3.1", "known_error": "In our tests on 28 metals, its plasma frequencies missed the measured ones by 13% in the median and were mostly too high, most of all in the magnets Fe and FeSn, at 1.7 and 2.6 times the measured."}, "notes": ["BoltzTraP2 interpolated the bands from 44 irreducible k-points. The sums over the Fermi surface are at 300 K, without spin–orbit coupling. The plasma frequency is Drude's, unscreened. All electrons are taken to have one mean free path λ, which isn't calculated. Correlations that make electrons heavier are left out."], "values": {"plasma_frequency_eV": 3.42, "rms_fermi_velocity_1e5_m_per_s": 7.47, "resistivity_times_mean_free_path_1e-16_ohm_m2": 31.4}, "structure": {"cell": {"a": 6.169}, "sites": [["Y", "1a", 0, 0, 0], ["Y", "3c", 0, 0.5, 0.5], ["Sb", "3d", 0.5, 0, 0], ["Te", "1b", 0.5, 0.5, 0.5]], "relaxed_in": "r²SCAN+rVV10", "starting_structure": "a calculated one from the Alexandria database"}, "ground_state": {"method": "r²SCAN+rVV10", "program": "dft", "energy_above_hull_meV_per_atom": 6, "magnetic_order": "none"}, "notes_on_the_results": {"notes": ["On their own k-mesh, these sums have 0.24 states per eV and atom at the Fermi level."]}, "run_times": {"this_property": ["r²SCAN+rVV10 single point with band energies, 2 runs (8 atoms, 256 k-points): 10 s (bands at 28 k-points) and 21 s (bands at 44 k-points) on 4 vCPUs (Intel Xeon).", "r²SCAN+rVV10 single point with band energies (8 atoms, 256 k-points, bands at 320 k-points): 17 s on 16 vCPUs (Intel Xeon).", "BoltzTraP2, band interpolation and Boltzmann transport, 2 runs (8 atoms, 4 bands): 4 s (44 irreducible k-points) and 5 s (28 irreducible k-points) on 4 vCPUs.", "Together these used 7.2 vCPU-minutes."]}}